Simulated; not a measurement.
{"formula": "Sc3Mg2Pd4", "space_group": "P-3m1", "property": "Bader charges", "method": {"name": "r²SCAN, with Bader's analysis of the density", "program": "our DFT code", "known_error": "In our tests on over 100 crystals, our DFT code's and VASP's mean charges of an element differed by 0.01 e in the median, and by about 0.3 e at most, in perchlorates, where our DFT code's match a calculation with all the electrons."}, "notes": ["Sites are numbered by element in the order of the structure's list, and are given only where an element's atoms differ by 0.05 e or more.", "A Bader charge is not an oxidation state: in a salt it's usually smaller, and in an alloy it also counts how the atoms share the space.", "Our own script averages the atoms' charges, and gives any maximum of the density on a bond between two like atoms of a non-metal or metalloid to those atoms.", "Electrons between the atoms, as in an electride, count as an atom's unless the density has a maximum there."], "structure": {"cell": {"a": 4.577, "c": 8.794}, "sites": [["Sc", "1a", 0, 0, 0], ["Sc", "2d", "1/3", "2/3", 0.4078], ["Mg", "2d", "1/3", "2/3", 0.789], ["Pd", "2c", 0, 0, 0.3331], ["Pd", "2d", "1/3", "2/3", 0.1007]], "relaxed_in": "r²SCAN", "starting_structure": "a calculated one from the Alexandria database"}, "values": {"mean_charges_e": {"Sc": 1.48, "Mg": 1.52, "Pd": -1.87}, "charges_of_unlike_sites_e": {"Sc1": 1.63, "Sc2": 1.41, "Pd1": -2.07, "Pd2": -1.66}, "mean_basin_volumes_Å3": {"Sc": 11.9, "Mg": 6.2, "Pd": 27.9}}, "ground_state": {"method": "r²SCAN", "program": "our DFT code", "energy_above_hull_meV_per_atom": 71, "magnetic_order": "none"}, "run_times": {"this_property": ["Our DFT code, r²SCAN single point with Bader charges (9 atoms, 726 k-points): 21 s on 4 vCPUs (AMD EPYC)."]}}